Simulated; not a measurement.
{"formula": "KTa(AsO4)2", "space_group": "C2/m", "property": "Bader charges", "method": {"name": "r²SCAN, with Bader's analysis of the density", "program": "our DFT code", "known_error": "In our tests on over 100 crystals, our DFT code's and VASP's mean charges of an element differed by 0.01 e in the median, and by about 0.3 e at most, in perchlorates, where our DFT code's match a calculation with all the electrons."}, "notes": ["Sites are numbered by element in the order of the structure's list, and are given only where an element's atoms differ by 0.05 e or more.", "A Bader charge is not an oxidation state: in a salt it's usually smaller, and in an alloy it also counts how the atoms share the space.", "Our own script averages the atoms' charges, and gives any maximum of the density on a bond between two like atoms of a non-metal or metalloid to those atoms.", "The values leave out spin–orbit coupling.", "The remaining notes are on the crystal's structure and ground state.", "In a wide-gap oxide of Ti, V, Nb, Ta, Mo or W, the gap in r²SCAN is typically 0 to 15% below the measured edge of absorption, by our tests."], "values": {"mean_charges_e": {"K": 0.91, "Ta": 3.13, "As": 2.86, "O": -1.22}, "charges_of_unlike_sites_e": {"O1": -1.22, "O2": -1.17, "O3": -1.25}, "mean_basin_volumes_Å3": {"K": 21.0, "Ta": 8.9, "As": 8.2, "O": 17.1}}, "structure": {"cell": {"a": 8.63, "b": 5.472, "c": 8.08, "beta": 93.88}, "sites": [["K", "2a", 0, 0, 0], ["Ta", "2c", 0, 0, 0.5], ["As", "4i", 0.3652, 0, 0.7134], ["O", "4i", 0.2227, 0, 0.5561], ["O", "4i", 0.3091, 0, 0.901], ["O", "8j", 0.0232, 0.2518, 0.3273]], "relaxed_in": "r²SCAN", "starting_structure": "a calculated one, made by putting other elements into a structure from the Materials Project or the Crystallography Open Database and relaxing it with the learned potential PET-OMat"}, "ground_state": {"method": "r²SCAN", "program": "our DFT code", "energy_above_hull_meV_per_atom": 2, "magnetic_order": "none"}, "notes_on_the_results": {"notes": ["The basins leave out 4% of the cell, where the density is under 0.001 electrons per bohr³."]}, "run_times": {"this_property": ["Our DFT code, r²SCAN single point with Bader charges (12 atoms, 243 k-points): 30 s on 4 vCPUs (Intel Xeon)."]}}